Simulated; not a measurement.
{"formula": "RbCr2SnO8", "space_group": "C2/m", "property": "magnetic ground state among collinear orders", "method": {"name": "r²SCAN+U (U = 1 eV on Cr)", "program": "dft", "known_error": "On oxides and halides with a U in our tests, it told rightly whether a magnet has a net moment or is an antiferromagnet in 158 of 184, missed measured ordered moments by 0.3 μB on average, and gave an order to 10 of 11 that really have none. Its competing phases and elements may have used any of our builds. Put on one zero, their energies agreed within 0.13 meV per atom in nine of ten, but about one magnetic run in fifty ended in another state."}, "notes": ["The moments are spins alone, and a site's is that within a sphere whose radius is about 0.4 of its atom's shortest bond.", "A label such as O2 counts that element's sites, in the structure's order.", "The values with spin–orbit coupling rest on a further run, with no atom moved and the spins started along c. All the others leave it out.", "The polarisation is averaged over about 0.1 eV."], "caution": "Some of these results are doubtful; see the notes after them.", "structure": {"cell": {"a": 8.681, "b": 5.611, "c": 8.174, "beta": 96.79}, "sites": [["Rb", "2a", 0, 0, 0], ["Cr", "4i", 0.3827, 0, 0.7021], ["Sn", "2c", 0, 0, 0.5], ["O", "4i", 0.2361, 0, 0.5484], ["O", "4i", 0.3186, 0, 0.8772], ["O", "8j", 0.0102, 0.2513, 0.3183]], "relaxed_in": "r²SCAN+U (U = 1 eV on Cr)", "starting_structure": "a calculated one from the Alexandria database"}, "values": {"magnetic_order": "ferromagnetic", "kind_of_order_is_decided_in_this_method": false, "net_moment_μB_per_formula_unit": 1.0, "magnetisation_T": 0.059, "site_moments_μB": {"Cr": 0.42, "O2": -0.03}, "spin_polarisation_at_fermi_level_percent": 100, "whole_band_gap_of_the_insulating_spin_eV": 3.28, "with_spin_orbit": {"sizes_of_spin_moments_μB": {"Cr": 0.42}, "net_spin_moment_μB_per_formula_unit": 1.0}, "without_it_on_the_same_k_points": {"sizes_of_spin_moments_μB": {"Cr": 0.42}, "net_spin_moment_μB_per_formula_unit": 1.0}, "list_of_orders": [{"order": "parallel spins", "energy_meV_per_magnetic_atom": 0}, {"order": "spins opposed in none of the Cr–Cr pairs at 4.08 Å, none at 4.72 Å and all at 5.05 Å", "energy_meV_per_magnetic_atom": 0.2}, {"order": "spins opposed in none of the Cr–Cr pairs at 4.08 Å, half at 4.72 Å and all at 5.05 Å", "energy_meV_per_magnetic_atom": 9.1}, {"order": "spins opposed in none of the Cr–Cr pairs at 4.08 Å, half at 4.72 Å and none at 5.05 Å", "energy_meV_per_magnetic_atom": 9.1}, {"order": "spins opposed in all of the Cr–Cr pairs at 4.08 Å, none at 4.72 Å and none at 5.05 Å", "energy_meV_per_magnetic_atom": 22}]}, "ground_state": {"method": "r²SCAN+U", "program": "dft", "energy_above_hull_meV_per_atom": 81}, "notes_on_the_results": {"notes": ["By their coarse meshes of k-points, the list's energies can be several meV off.", "The magnetic order is undecided, since the lowest states are too close to rank with confidence. One of them has opposed spins and no net moment, and the values are for another.", "This is the lowest state found from 19 collinear starts. The list's distances and energies, per Cr, are from rougher runs with fewer k-points, on the structure relaxed from parallel spins. With the full k-points, and relaxed only where that promised a gain, the best other state lies 0.3 meV per Cr higher. The list leaves out further states, from +9.3 up.", "The electrons with a U may settle in several states, and this is the lowest that a search found in this cell.", "The ground state's Fermi level lies about 0.5 eV above a gap of about 1.9 eV, with 1 electron between them for every 12 atoms. It is a half-metal, with its gap in the minority spin.", "The crystal comes out as a metal with its U, which suits insulators: a U favours moments, and an order of charges or orbitals that would open a gap can be missed."]}}